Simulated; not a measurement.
{"formula": "RbK2Mg2Cl7", "space_group": "I4/mmm", "property": "band gap", "method": {"name": "HSE06, without phonons or spin–orbit coupling, but for the values that name the coupling", "program": "dft"}, "notes": ["Coordinates of k are in the reciprocal axes of the conventional cell."], "structure": {"cell": {"a": 4.938, "c": 25.345}, "sites": [["Rb", "2a", 0, 0, 0], ["K", "4e", 0, 0, 0.1824], ["Mg", "4e", 0, 0, 0.3998], ["Cl", "2b", 0, 0, 0.5], ["Cl", "4e", 0, 0, 0.303], ["Cl", "8g", 0, 0.5, 0.0973]], "relaxed_in": "r²SCAN+rVV10", "starting_structure": "a calculated one from the Alexandria database"}, "values": {"band_gap_eV": 6.18, "gap_type": "indirect", "valence_top_at": "zone-boundary point k = (0.5, 0.5, 0)", "conduction_bottom_at": "Γ", "least_direct_gap_eV": 6.51, "least_direct_gap_at": "Γ", "band_gap_with_spin_orbit_eV": 6.18}, "ground_state": {"method": "r²SCAN+rVV10", "program": "dft", "energy_above_hull_meV_per_atom": 7, "band_gap_eV": 5.56, "magnetic_order": "none"}, "notes_on_the_results": {"notes": ["Spin–orbit coupling doesn't change the gap in r²SCAN on this structure, and so is taken not to change HSE06's."], "on_the_method": {"known_error": "In our tests on 19 halides to which it gave over 6 eV, HSE06 was 2 eV narrower than the measured gap on average."}}, "run_times": {"this_property": ["HSE06 single point with band energies (12 atoms, 25 k-points, bands at 5 k-points): 18 s on 16 vCPUs (Intel Xeon).", "r²SCAN single point, 2 runs (12 atoms): 6 s (49 k-points) and 9 s (128 k-points) on 4 vCPUs (Intel Xeon).", "r²SCAN single point with band energies, 2 runs (12 atoms, 49 k-points): 12 s (bands at 49 k-points) and 23 s (bands at 14 k-points) on 4 vCPUs (Intel Xeon).", "r²SCAN+SOC single point with band energies (12 atoms, 49 k-points, with a search for the band edges over many further k-points): 25 s on 16 vCPUs (Intel Xeon).", "Together these used 15 vCPU-minutes.", "Of these, the runs added for a study of the band edges with spin–orbit coupling (methods run: r²SCAN, r²SCAN+SOC) used 10 vCPU-minutes.", "A calculation may also rest on runs that weren't added for it."]}}